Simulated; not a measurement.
{"series": "Permittivity and gap: Ruddlesden–Popper Sr₄Ti₃O₁₀, as a (001) film under biaxial strain", "what_changes": "the strain", "about": "These values are gathered from the members' own records, and the series may have further members that aren't given here. A pair of members is compared in the methods that have both. The methods disagree on it if two put it in opposite orders, each by more than any stated margin, and it's otherwise too close to tell if one is within that margin. Signs are counted likewise. A percentage is null where the mean size is within the margin. Agreement between methods doesn't show that they're right.", "quantities": [{"quantity": "1000 over the static permittivity normal to the film", "methods_and_checks": ["DFT in VASP at 0 K, in small ordered cells, from structures that the learned potential PET-MAD proposed. Each functional has its own relaxations. A ferroelectric cell's permittivity is that of one frozen domain. So a dopant or strain that makes it more polar can lower it here, and yet raise it at room temperature, by bringing the Curie point nearer. No such permittivity has a check against measurements. Of the checks against measurements that bear on such cells, r²SCAN+rVV10 passed 2 and missed 3, as the members' records say."], "agreement": {"margin": 0.5, "all methods": {"on_each_pair's_order": {"agree": 36, "disagree": 0}}, "PBEsol against r²SCAN+rVV10": {"on_each_pair's_order": {"agree": 36, "disagree": 0}, "mean_difference": -1.31, "mean_absolute_difference_as_percent_of_the_mean_size": 4.9}}}, {"quantity": "1000 over the mean static permittivity", "methods_and_checks": ["DFT in VASP at 0 K, in small ordered cells, from structures that the learned potential PET-MAD proposed. Each functional has its own relaxations. A ferroelectric cell's permittivity is that of one frozen domain. So a dopant or strain that makes it more polar can lower it here, and yet raise it at room temperature, by bringing the Curie point nearer. No such permittivity has a check against measurements. Of the checks against measurements that bear on such cells, r²SCAN+rVV10 passed 2 and missed 3, as the members' records say."]}, {"quantity": "the permittivity between fields of ±1 MV/cm normal to the film", "methods_and_checks": ["DFT in VASP at 0 K, in small ordered cells, from structures that the learned potential PET-MAD proposed. Each functional has its own relaxations. Of the checks against measurements that bear on such cells, r²SCAN+rVV10 passed none and missed 1, as the members' records say."], "agreement": {"margin": 1.6, "all methods": {"on_each_pair's_order": {"agree": 34, "disagree": 0, "too_close_to_tell": 2}}, "PBEsol against r²SCAN+rVV10": {"on_each_pair's_order": {"agree": 36, "disagree": 0}, "mean_difference": 2.21, "mean_absolute_difference_as_percent_of_the_mean_size": 5.6}}}, {"quantity": "the gap, in eV", "methods_and_checks": ["DFT in VASP at 0 K, in small ordered cells, from structures that the learned potential PET-MAD proposed. Each functional has its own relaxations, but for the hybrids and any G₀W₀, which are on the r²SCAN+rVV10 structures. Of the checks against measurements that bear on such cells, HSE06 passed 1 and missed none, as the members' records say."]}]}